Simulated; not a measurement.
{"formula": "MnPS3", "space_group": "C2/m", "property": "relaxed structure and ground state", "method": {"name": "rVV10", "program": "VASP 6.6.1", "in_general": "The crystal is relaxed with density functional theory in VASP, a plane-wave PAW code, using rVV10, a nonlocal van der Waals functional, with spin. DFT starts from a learned potential's guess (PET-MAD or PET-OMat) where that lies near the starting structure, and from the starting structure too where the guess goes far. A few collinear magnetic orders are tried wherever a moment survives, and the relaxation keeps the starting symmetry unless such an order lowers it. All this is at 0 K, for perfectly ordered crystals, without zero-point energy, spin–orbit coupling or a Hubbard U. VASP gives the energies, forces and stresses, and our own optimiser moves the atoms and the cell, with the stress corrected for the finite cutoff.", "caveats": ["This functional's exchange is a GGA's, which makes a magnetic insulator's gap far too narrow, or closes it. In our test rev-vdW-DF2 gave NiCl₂ 1.0 eV, where HSE06 gave 4.2."]}, "notes": ["This functional's exchange is a GGA's, which makes a magnetic insulator's gap far too narrow, or closes it. In our test rev-vdW-DF2 gave NiCl₂ 1.0 eV, where HSE06 gave 4.2."], "values": {"volume_Å3_per_atom": 20.57, "density_g_per_cm3": 2.94, "formation_energy_eV_per_atom": -0.398, "band_gap_eV": 1.03, "least_direct_gap_eV": 1.13, "magnetic_order": "antiferromagnetic", "net_spin_moment_μB_per_formula_unit": 0.0, "largest_atomic_spin_moment_μB": 4.15}, "structure": {"cell": {"a": 6.071, "b": 10.526, "c": 6.744, "beta": 107.31}, "sites": [["Mn", "4g", 0, 0.1678, 0], ["P", "4i", 0.4425, 0, 0.8266], ["S", "4i", 0.2538, 0, 0.2505], ["S", "8j", 0.2476, 0.336, 0.2534]], "relaxed_in": "rVV10", "starting_structure": "a calculated one from the Materials Project", "before_relaxation": {"space_group": "C2/m", "cell": {"a": 6.076, "b": 10.515, "c": 7.053, "beta": 106.48}, "sites": [["Mn", "4g", 0, 0.1668, 0], ["P", "4i", 0.4462, 0, 0.8378], ["S", "4i", 0.2564, 0, 0.2391], ["S", "8j", 0.2405, 0.3387, 0.2391]]}}, "notes_on_the_results": {"notes": ["Relaxed MnPS₃: space group C2/m, 10 atoms in the primitive cell, 20.57 Å³ per atom, 2.94 g/cm³", "Neighbours: Mn has 6 S (2 at 2.60 and 4 at 2.61 Å) [MnS₆ octahedron, angles 85 to 96°]. P has 3 S at 2.06 Å and 1 P at 2.23 Å. S1 has 1 P at 2.06 Å and 2 Mn at 2.61 Å. S2 has 1 P at 2.06 Å and 2 Mn at 2.60 and 2.61 Å. The shortest Mn–Mn distance is 3.49 Å.", "The strongest bonds, judged by their lengths, form layers, and the shortest contact between those is P–S at 3.71 Å.", "Formation energy: −0.398 eV per atom, from antiferromagnetic γ-Mn (space group I4/mmm, not its usual form), black P (space group Cmce; measured enthalpies usually start from red P or else from white P, which lies higher) and orthorhombic S₈ (space group Fddd).", "Magnetism: antiferromagnetic, with no net moment. Spins are opposed in all of the Mn–Mn pairs at 3.49 Å and in all at 3.53 Å. The spins form alternating (010) layers, 1.7 to 3.5 Å apart. The moments within atomic spheres, whose radii are about 0.4 of each atom's shortest bond and so grow with it, are Mn ±4.15 μB.", "This is the lowest state found from 12 collinear starts. On the structure relaxed from parallel spins, rougher runs with fewer k-points give the states these energies in meV per Mn, by the share of Mn–Mn pairs that are opposed: this order (all at 3.51 Å, all at 3.54 Å and half at 6.76 Å), −103; half at 3.51 Å, none at 3.54 Å and 1/4 at 6.76 Å, −65; half at 3.51 Å, none at 3.54 Å and 3/4 at 6.76 Å, −64; none at 3.51 Å, all at 3.54 Å and none at 6.76 Å, −62; parallel, 0. With each relaxed and with the full k-points, this state lies 106 meV per Mn below parallel spins. The list leaves out further states, from −62 up. In the list, the state at 0 is a metal.", "Band gap (rVV10): 1.03 eV, indirect, from the zone-boundary point k = (0, 1, 0) to a point near k = (0.64, 0, −0.38). The least direct gap is 1.13 eV, at a point near k = (0.58, 0, −0.6). Here k is in the reciprocal axes of the conventional cell."]}, "run_times": {"this_calculation": ["VASP, rVV10 single point, 8 runs (10 atoms, spin-polarised): from 64 s (3×3×3 k-mesh, light settings) to 2.9 min (128 k-points) on 16 vCPUs, summing to 18 min.", "VASP, rVV10 single point, 10 runs (20 atoms, spin-polarised, light settings): from 2.4 min (60 k-points) to 6.6 min (90 k-points) on 32 vCPUs, summing to 42 min.", "The learned potential PET-OMat, finite-difference Hessian to precondition DFT's relaxation, 5 runs (10 atoms): 10 to 12 s each on 4 vCPUs (AMD EPYC), summing to 56 s.", "VASP, rVV10 relaxation, 5 runs (10 atoms, spin-polarised): from 3.1 min (3×3×3 k-mesh, 4 steps) to 16 min (240 k-points, 3 steps) on 16 vCPUs (AMD EPYC), summing to 39 min.", "VASP, rVV10 single point with band energies (10 atoms, 100 k-points, bands at 188 k-points, spin-polarised): 2.9 min on 16 vCPUs (AMD EPYC).", "Together these used 39 vCPU-hours."]}}